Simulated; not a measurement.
{"formula": "Hg2TlBr", "space_group": "Cmcm", "property": "electric field gradients and quadrupole couplings", "method": {"name": "r²SCAN+rVV10", "program": "dft", "known_error": "These runs use's own PAW data, which differ from the ground state's."}, "notes": ["The gradients are for atoms at rest. Vzz is the tensor's principal value of largest size. A coupling is the size of eQVzz/h, for the isotope's tabulated quadrupole moment Q (Stone, IAEA, INDC(NDS)-0833, 2021). A site's number counts its element's sites in the structure's order.", "Spin–orbit coupling is left out, which can move the gradients at and beside Hg and Tl. In our tests it moved some heavy elements' by next to nothing, and Bi's in Bi₂Se₃ by over half."], "caution": "Some of these results are doubtful; see the notes after them.", "values": {"sites": {"Hg1": {"Vzz_1e21_V_per_m2": 7.86, "asymmetry": 0.09, "Vzz_axis": "along b", "isotope": "201Hg", "quadrupole_coupling_size_MHz": 73.6, "highest_NQR_line_MHz": 36.8}, "Hg2": {"Vzz_1e21_V_per_m2": 7.6, "asymmetry": 0.2, "Vzz_axis": "along b", "isotope": "201Hg", "quadrupole_coupling_size_MHz": 71.1, "highest_NQR_line_MHz": 35.8}, "Tl": {"Vzz_1e21_V_per_m2": -4.33, "asymmetry": 0.14}, "Br": {"Vzz_1e21_V_per_m2": 0.36, "asymmetry": 0.65, "isotope": "79Br", "quadrupole_coupling_size_MHz": 2.67, "highest_NQR_line_MHz": 1.43}}}, "structure": {"cell": {"a": 4.523, "b": 22.843, "c": 4.605}, "sites": [["Hg", "4c", 0, 0.0552, 0.25], ["Hg", "4c", 0, 0.444, 0.25], ["Tl", "4c", 0, 0.672, 0.25], ["Br", "4c", 0, 0.8083, 0.25]], "relaxed_in": "r²SCAN+rVV10", "starting_structure": "a calculated one from the Alexandria database"}, "ground_state": {"method": "r²SCAN+rVV10", "program": "dft", "energy_above_hull_meV_per_atom": null, "magnetic_order": "none"}, "notes_on_the_results": {"notes": ["At Tl and Br, a coarser mesh of k-points may change the gradient by up to a quarter, or by 0.04 × 10²¹ V/m² where it is small.", "We haven't compared a gradient at Hg1, Hg2 and Tl with measurement, so the known error doesn't cover it.", "The remaining notes are on the crystal's structure and ground state.", "The crystal's strongest bonds, judged by their lengths, formed layers before its relaxation, and now form a three-dimensional network.", "We don't give the energy above the hull, which is in doubt."]}, "run_times": {"this_property": ["r²SCAN+rVV10 single point with electric field gradients (8 atoms, 1,800 k-points): 62 s on 4 vCPUs (Intel Xeon).", "r²SCAN+rVV10 single point with electric field gradients on a coarser k-mesh as a check (8 atoms, 800 k-points): 46 s on 4 vCPUs (Intel Xeon).", "Together these used 7.2 vCPU-minutes."]}}